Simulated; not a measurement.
{"formula": "Mg5Rh2ZnIn2", "space_group": "P4/mbm", "property": "electric field gradients and quadrupole couplings", "method": {"name": "r²SCAN", "program": "dft", "known_error": "In our tests on 74 crystals, 83 quadrupole couplings of various elements lay typically 10% from the measured ones, and within 25% four times in five, though small ones can be far off."}, "notes": ["The gradients are for atoms at rest. Vzz is the tensor's principal value of largest size. A coupling is the size of eQVzz/h, for the isotope's tabulated quadrupole moment Q (Stone, IAEA, INDC(NDS)-0833, 2021). A site's number counts its element's sites in the structure's order.", "Spin–orbit coupling is left out, which can move the gradients at and beside In. In our tests it moved some heavy elements' by next to nothing, and Bi's in Bi₂Se₃ by over half."], "caution": "Some of these results are doubtful; see the notes after them.", "values": {"sites": {"Mg1": {"Vzz_1e21_V_per_m2": 2.77, "asymmetry": 0.12, "isotope": "25Mg", "quadrupole_coupling_size_MHz": 13.3, "highest_NQR_line_MHz": 3.99}, "Mg2": {"Vzz_1e21_V_per_m2": 1.48, "asymmetry": 0.18, "isotope": "25Mg", "quadrupole_coupling_size_MHz": 7.1, "highest_NQR_line_MHz": 2.12}, "Rh": {"Vzz_1e21_V_per_m2": 2.51, "asymmetry": 0.46}, "Zn": {"Vzz_1e21_V_per_m2": -4.33, "asymmetry": 0.0, "isotope": "67Zn", "quadrupole_coupling_size_MHz": 12.8, "highest_NQR_line_MHz": 3.83}, "In": {"Vzz_1e21_V_per_m2": -18.6, "asymmetry": 0.18, "Vzz_axis": "at right angles to c (towards a neighbouring Rh)", "isotope": "115In", "quadrupole_coupling_size_MHz": 346, "highest_NQR_line_MHz": 57.6}}}, "structure": {"cell": {"a": 9.572, "c": 4.122}, "sites": [["Mg", "2c", 0, 0.5, 0.5], ["Mg", "8j", 0.0791, 0.2045, 0.5], ["Rh", "4g", 0.3799, 0.8799, 0], ["Zn", "2a", 0, 0, 0], ["In", "4g", 0.1718, 0.6718, 0]], "relaxed_in": "r²SCAN", "starting_structure": "a calculated one from the Alexandria database"}, "ground_state": {"method": "r²SCAN", "program": "dft", "energy_above_hull_meV_per_atom": 114, "magnetic_order": "none"}, "notes_on_the_results": {"notes": ["By Löwdin's projections, In's p orbital along the axis of Vzz holds 1.06 electrons, and the two across it 0.96 each on average. These counts move charge from anions to cations, so they compare only between sites with like neighbours, and to about 0.03 electron. In our tests an imbalance of under 0.2 electron followed the gradient poorly.", "At Mg1, Mg2, Rh and Zn, a coarser mesh of k-points may change the gradient by up to a quarter, or by 0.04 × 10²¹ V/m² where it is small."]}, "run_times": {"this_property": ["r²SCAN single point with electric field gradients, 2 runs (20 atoms): 16 s (252 k-points) and 25 s (500 k-points) on 16 vCPUs (Intel Xeon).", "r²SCAN single point (20 atoms, 252 k-points): 19 s on 16 vCPUs (Intel Xeon).", "Together these used 16 vCPU-minutes."]}}